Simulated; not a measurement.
{"formula": "Ga2SbSe4", "space_group": "P4/nnc", "property": "point defect", "of": {"defect": "Br on Se's site"}, "method": {"name": "HSE06 supercell at one k-point, with the atoms held where r²SCAN+rVV10 left them after a search in PBEsol, and corrected for its size", "program": "VASP 6.6.1, with our DFT code for the band gap and the permittivities, and pydefect 0.10.1 for the correction"}, "notes": ["Charges from +1 to −3 were calculated, in a supercell of 56 atoms whose images lie 10.8 Å apart. There, at one mean-value k-point, away from Γ, VASP relaxed 20 defect structures with PBEsol, and then, with r²SCAN+rVV10, the best at each charge that the defect held. A relaxation stops, often at its first step in the second functional, once it is predicted to gain under 4 meV more in the first or 8 meV in the second, and that gain is counted. One that runs out of steps may have up to 50 meV left. The size correction (after Kumagai and Oba) uses a static permittivity of 11 to 27 by axis.", "Only the nearest neighbours are listed, so longer bonds may be left out.", "The remaining notes are on the crystal's structure and ground state.", "The gap in r²SCAN+rVV10 is typically 20 to 30% too narrow, by our tests."], "caution": "Some of these results are doubtful; see the notes after them.", "structure": {"origin_choice": 2, "cell": {"a": 7.666, "c": 12.523}, "sites": [["Ga", "4c", 0.25, 0.75, 0.75], ["Ga", "4d", 0.25, 0.75, 0], ["Sb", "4e", 0.25, 0.25, 0.128], ["Se", "16k", 0.0746, 0.585, 0.126]], "relaxed_in": "r²SCAN+rVV10", "starting_structure": "a guess, made by putting other elements into another crystal's structure, and relaxing or resizing it with learned potentials"}, "values": {"host_band_gap_eV": 2.48, "stable_charges": [1, -3], "transition_levels": [{"charges": "+1/-3", "above_valence_band_eV": 1.78, "below_conduction_band_eV": 0.7}]}, "ground_state": {"method": "r²SCAN+rVV10", "program": "our DFT code", "energy_above_hull_meV_per_atom": 0, "magnetic_order": "none"}, "notes_on_the_results": {"notes": ["VASP then ran HSE06 on six of the defect's structures and on the perfect cell, with the atoms held. Those are the states that were stable in r²SCAN or might become so, and the hybrid hasn't tested any other charge. The valence-band top is the perfect cell's highest level, moved by r²SCAN's step from its k-point to the true top, and the gap of 2.5 eV is HSE06's by our DFT code. These values leave out spin–orbit coupling, which narrows the ground state's gap by 0.07 eV.", "As the Fermi level rises through the gap, the defect's charge goes from +1 to −3. (+1/−3) lies 1.78 eV above the valence-band top and 0.70 eV below the conduction-band bottom. It takes more than one electron at once (negative U), and there the charge 0 lies 0.29 eV higher, −1 lies 0.26 eV higher and −2 lies 0.19 eV higher.", "Counting from the valence-band top, the study from r²SCAN+rVV10's energies, in the same gap, has (+1/−3) at 1.69 eV.", "At a charge of +1, it has 2 Ga at 2.53 Å, where Se had 2 Ga at 2.42 Å and 1 Sb at 2.90 Å (of which 1 Sb is now 3.24 Å away). At a charge of −3, it has 2 Sb at 2.89 to 3.50 Å, 2 Ga at 3.12 to 3.35 Å and 3 Se at 3.18 to 3.52 Å, where Se had 2 Ga at 2.42 Å, 1 Sb at 2.90 Å and 1 Se at 3.56 Å, and lies 1.4 Å off the site, and one Sb atom has moved 1.4 Å towards the defect's site.", "HSE06 often makes so wide a gap too narrow, by a few tenths of an eV or, in the widest, by over 2 eV, so levels may lie further from one edge or both than is given, and one just inside the true gap may be missed."], "on_the_method": {"known_error": "Twenty donors' levels were 0.13 eV from measured ones on average, but the eight deeper than 0.1 eV were 0.3 off and the worst 1.2."}}, "run_times": {"this_property": ["Our DFT code, r²SCAN single point (28 atoms, 18 k-points): 26 s on 4 vCPUs (Intel Xeon).", "Our DFT code, r²SCAN single point (28 atoms, 75 k-points): 8 s on 16 vCPUs (AMD EPYC).", "Our DFT code, r²SCAN single point with band energies (28 atoms, 18 k-points, bands at 24 k-points): 14 s on 16 vCPUs (AMD EPYC).", "Our DFT code, r²SCAN single point with band energies, 2 runs (28 atoms): 25 s (18 k-points, bands at 3 k-points) and 49 s (32 k-points, bands at 4 k-points) on 4 vCPUs (Intel Xeon).", "Our DFT code, HSE06 single point with band energies (28 atoms, 18 k-points, bands at 2 k-points): 3.5 min on 32 vCPUs (Intel Xeon).", "Our DFT code, r²SCAN DFPT Γ-point phonons, permittivity and Born charges with their ground state (28 atoms, 36 k-points, further k-points of its own for the field's response): 1.7 min on 16 vCPUs (AMD EPYC).", "pydefect, finite-size charge corrections, 39 runs: 2 to 4 s each on 4 vCPUs, summing to 1.8 min.", "Its runs, timed or not, include those on the perfect crystal, and the semilocal search for the defect's structures."]}}